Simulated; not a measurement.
{"formula": "TaPtS5", "space_group": "Cmcm", "property": "optical response and colour of a metal", "method": {"name": "r²SCAN+rVV10", "program": "dft", "known_error": "In our tests on 21 metals, its reflectance near 633 nm missed the measured one by 4 percentage points in the median, but by 19 to 28 in copper, TiN and AuAl₂, and in an earlier test by 38 in VN."}, "notes": ["The spectrum is that of independent particles, without local fields or spin–orbit coupling. The free electrons' damping isn't calculated, but taken as 0.1 eV. The transitions between bands are smeared by 0.1 eV, and their lifetimes, which would smooth peaks and dips, are left out.", "A reflectance is a flat surface's at normal incidence, and the colour is that of its mirror reflection in daylight. They and ε are means over polarisations. The film is free-standing and has that mean ε, and the sunlight is AM1.5G. The sphere is far smaller than the wavelength, and a value for a range is a mean over photon energy. The dip is the lowest clear local minimum from 390 to 750 nm, and its place is only rough.", "Local fields would change ε most for light polarised perpendicular to its layers.", "The lowest plasmon is taken as the first energy at which ε₁ rises through zero with an ε₂ under 2, or under 5 if that zero is sharp. The strongest peak of energy loss can lie far higher. Over 8 eV ε₁ often grazes zero, so the plasmon can be many eV wide, and another zero could have counted. Its energy hasn't been tested against measurement."], "values": {"unscreened_plasma_energy_of_free_electrons_eV": 2.44, "least_unscreened_plasma_energy_over_polarisations_eV": 0.5, "polarisation_of_plasmon_and_onset": "along a", "lowest_plasmon_eV": 10.0, "interband_onset_eV": null, "reflectance_percent": {"450 nm": 38, "550 nm": 38, "633 nm": 34, "650 nm": 34}, "permittivity_at_633_nm": {"ε1": 7.4, "ε2": 7.5}, "dip_in_reflectance": {"wavelength_nm": 630, "reflectance_percent": 34}, "interband_ε2": {"0.5 eV": 7.5, "0.75 eV": 19, "1 eV": 16, "1.25 eV": 14, "1.5 eV": 13, "2 eV": 7.6, "3 eV": 11, "5 eV": 8.3}, "colour_CIELAB": {"L*": 67, "a*": -4, "b*": -2, "C*": 4}, "sunlight_absorbed_by_an_opaque_piece_percent": 60, "daylight_through_a_10_nm_film_percent": 40, "width_of_hyperbolic_range_eV": 0.16, "absorption_of_a_small_sphere_in_water_um2_per_um3": {"400 to 700 nm": 11, "700 to 1350 nm": 6.0}, "mean_interband_ε2_from_800_to_2500_nm": 15}, "structure": {"cell": {"a": 3.376, "b": 12.066, "c": 13.569}, "sites": [["Pt", "4a", 0, 0, 0], ["Ta", "4c", 0, 0.4964, 0.25], ["S", "4c", 0, 0.846, 0.25], ["S", "8f", 0, 0.1026, 0.1486], ["S", "8f", 0, 0.3941, 0.0801]], "relaxed_in": "r²SCAN+rVV10", "starting_structure": "a calculated one from the Open Quantum Materials Database"}, "ground_state": {"method": "r²SCAN+rVV10", "program": "dft", "energy_above_hull_meV_per_atom": 63, "magnetic_order": "none"}, "notes_on_the_results": {"notes": ["The free electrons' plasma energy is 2.44 eV (3.3 along a, 0.5 along b and 2.6 along c). The plasmon is given for light polarised along a, where the crystal conducts best. That polarisation's ε₁ first rises through zero at 0.56 eV, but with an ε₂ of 23 that is too damped to count as a plasmon. The lowest zero that is sharp, or has little loss, is the plasmon at 10.00 eV.", "Up to 8 eV, the mean ε₂ of the transitions between bands has local peaks of 19 at 0.8 eV, 11 at 2.4 eV and 10 at 4.7 eV. For light polarised along a, the ε₂ of the transitions between bands is already over 1 at 0.3 eV, the lowest energy that is looked at, so no onset is given. A clear window, in which it stays under 1 just above the plasmon, is looked for only where the plasmon lies under 5 eV.", "At 633 nm, by axis, ε is 10 + 5.9i along a, 8.4 + 3.7i along b and 3.5 + 13i along c. Depending on the polarisation, it reflects 32% along a, 26% along b and 43% along c, a contrast of 16 points by the unrounded values.", "Between 0.5 and 5 eV, a small sphere of it in water absorbs with its most prominent peak at 1.52 eV, where its cross-section for each volume is 8.9 μm² per μm³ and ε is 0.59 + 6.8i for the polarisation that absorbs most. By 5 eV that cross-section has risen further, to 50. The sphere's plasmon needs ε₁ near −3.5 and a small ε₂.", "From 0.3 eV, the lowest energy that is looked at, to 0.46 eV the crystal is hyperbolic: ε₁ is negative for one polarisation and positive for another, and in both larger in size than ε₂. The loss matters least at 0.36 eV, where ε is −59 + 41i along a, 8.0 + 3.3i along b and −19 + 23i along c. Its upper end is set by the negative ε₁, and just beyond it ε is −21 + 22i along a."]}, "run_times": {"this_property": ["r²SCAN+rVV10 single point with independent-particle optics (14 atoms, 324 k-points, 100 empty bands): 8.9 min on 16 vCPUs (AMD EPYC)."]}}